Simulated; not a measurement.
{"formula": "KTl2GaF6", "space_group": "Fm-3m", "property": "relaxed structure and formation energy", "method": {"name": "r²SCAN", "program": "our DFT code", "known_error": "On oxides and halides in our tests, it missed measured formation enthalpies by 0.07 eV per atom and volumes by 1% on average. Its competing phases and elements may have used any of our builds. Put on one zero, their energies agreed within 0.13 meV per atom in nine of ten, but about one magnetic run in fifty ended in another state."}, "notes": ["A learned potential took the relaxation's first steps, and DFT finished it. No distortion of lower symmetry was looked for, except any that an order of spins or orbitals brings, so the crystal may be unstable against one.", "The values with spin–orbit coupling rest on a further run, with no atom moved. All the others leave it out. In our tests on six compounds, our DFT code and VASP differed by 0.01 eV per atom on average in the coupling's effect on the formation energy.", "The hull is built from a list of measured and predicted phases of these elements, in the same method. Most of those were relaxed by a learned potential and then loosely by DFT, which in a few left the potential's cell as it was.", "Without spin–orbit coupling, which lowers free atoms of Tl, Pb, Bi and Po, the cohesive energy is too high.", "The formation energy is relative to bcc K, hcp Tl, α-Ga and F₂ molecules.", "The relaxed crystal is itself among the listed phases, one from the Materials Project.", "Without spin–orbit coupling, the gap in r²SCAN of a halide of Tl or Pb is typically about 10% too narrow.", "With spin–orbit coupling a gap in r²SCAN is usually too narrow, so it needn't be nearer the real one than the gap without."], "values": {"formation_energy_eV_per_atom": -2.599, "energy_above_hull_meV_per_atom": 9, "cohesive_energy_eV_per_atom": 3.91, "band_gap_eV": 5.05, "gap_is_direct": true, "least_direct_gap_eV": 5.05, "density_g_per_cm3": 6.2, "volume_Å3_per_atom": 16.92, "magnetic_order": "none", "formation_energy_with_spin_orbit_eV_per_atom": -2.558, "band_gap_with_spin_orbit_eV": 4.8, "least_direct_gap_with_spin_orbit_eV": 4.8, "dimensions_of_bonding": 3, "is_polar": false, "nearest_neighbours_Å": {"Ga–F": 1.89, "K–F": 2.5, "Tl–F": 3.12}, "neighbours": {"K": "6 F at 2.50 Å [KF₆ octahedron]", "Tl": "12 F at 3.12 Å [TlF₁₂ cuboctahedron]", "Ga": "6 F at 1.89 Å [GaF₆ octahedron]", "F": "1 Ga at 1.89 Å, 1 K at 2.50 Å and 4 Tl at 3.12 Å"}, "shortest_distances_of_other_pairs_Å": {"K–Tl": 3.8, "Tl–Ga": 3.8}, "lowest_mixture_of_other_formulas": [{"formula": "Tl3GaF6", "space_group": "C2/c", "share_of_atoms": 0.667, "formation_energy_eV_per_atom": -2.367, "structure_is_from": "our own calculations"}, {"formula": "K3GaF6", "space_group": "I4/m", "share_of_atoms": 0.333, "formation_energy_eV_per_atom": -3.061}], "energy_above_that_mixture_meV_per_atom": 0}, "structure": {"cell": {"a": 8.78}, "sites": [["K", "4a", 0, 0, 0], ["Tl", "8c", 0.25, 0.25, 0.25], ["Ga", "4b", 0.5, 0.5, 0.5], ["F", "24e", 0.2843, 0, 0]], "relaxed_in": "r²SCAN", "before_relaxation": {"source": "a calculated one from the Materials Project", "space_group": "Fm-3m", "cell": {"a": 8.947}, "sites": [["K", "4a", 0, 0, 0], ["Tl", "8c", 0.25, 0.25, 0.25], ["Ga", "4b", 0.5, 0.5, 0.5], ["F", "24e", 0.2846, 0, 0]]}}, "notes_on_the_results": {"notes": ["Through its 12 F, Tl shares faces with 6 Tl and 4 Ga, and corners with 12 Tl. Through its 6 F, Ga shares faces with 8 Tl. That count leaves out K.", "The crystal lies 9 meV per atom above another structure of this formula, one built by analogy with a form of Rb₂KGaF₆, in space group I4/m. That structure has a formation energy of −2.607 eV per atom and 16.6 Å³ per atom, and is listed with 50 atoms in its primitive cell. On its own mesh of k-points, that structure's gap is 4.9 eV in r²SCAN.", "No moments survive from a start with parallel spins.", "The band gap is direct, at X."]}, "run_times": {"relaxation_and_ground_state": ["Our DFT code, r²SCAN single point, 3 runs (10 atoms): from 7 s (6×6×6 k-mesh) to 10 s (4×4×4 k-mesh) on 4 vCPUs (Intel Xeon), summing to 25 s.", "Our DFT code, r²SCAN relaxation (10 atoms, 4×4×4 k-mesh, 3 steps): 7 s on 4 vCPUs (Intel Xeon).", "Our DFT code, r²SCAN single point with band energies, 3 runs (10 atoms, 4×4×4 k-mesh): from 9 s (bands at 21 k-points) to 13 s (bands at 12 k-points) on 4 vCPUs (Intel Xeon), summing to 32 s.", "Our DFT code, r²SCAN+SOC single point with band energies (10 atoms, 4×4×4 k-mesh, bands at 6 k-points): 14 s on 4 vCPUs (Intel Xeon).", "Our DFT code, r²SCAN+SOC single point with band energies (10 atoms, 4×4×4 k-mesh, with a search for the band edges over many further k-points): 8 s on 16 vCPUs (Intel Xeon).", "Together these used 7.3 vCPU-minutes."]}}